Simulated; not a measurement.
{"title": "The residual resistivity of IrAl (CsCl type) with N between the sites (begun at the place that a DFT search chose), 11.8 for each 100 of all its sites", "composition, at.%": {"Ir": 44.7, "Al": 44.7, "N": 10.5}, "the perfect crystal": "IrAl (CsCl type), Pm-3m (221)", "series": ["The residual resistivity of IrAl (CsCl type) with N between the sites (begun at the place that a DFT search chose)", "The residual resistivity of IrAl (CsCl type) with defects, about 12 for each 100 of all the crystal's sites", "The residual resistivity of conductors with N between the sites, about 12 for each 100 of all the crystal's sites"], "method": "The Kubo–Greenwood formula, summed by our own script on the levels and velocities of plane-wave PAW DFT in VASP 6.6.1, in r²SCAN, PBEsol and LDA, all on structures that PBEsol relaxed at 520 eV on 2×2×2 k-points. Each method has one self-consistent run on each cell, on 8 other inequivalent k-points, at 400 eV, with a Gaussian smearing of 0.1 eV and the PBE PAW datasets N, Al and Ir. The runs have no spin, and no moments were tried. A periodic cell conducts perfectly by itself, so each one's conductivity, as a mean over directions, was summed with an added scattering rate η of 0.1 to 0.5 eV (a Lorentzian's half width), and fitted to 1/(ρ + aη) + cη. The result is the cells' mean ρ, and the extrapolation is our own. The atoms are at rest, so it leaves out phonons, as well as grain boundaries, surfaces, spin–orbit coupling and localisation beyond the cell.", "structures found by": "Three supercells of different shapes each had 106 Ir and 106 Al sites. In each, 25 N atoms were put at random, but at least 2.45 Å apart, on images of one place. That place is the lowest that our other runs' first search by DFT found for a lone one, as the learned potential PET-MAD then relaxed it. The potential's own search chose another. Each cell was shaken and relaxed on PET-MAD, and PBEsol then relaxed its atoms and its cell. The disorder is frozen in, and wasn't annealed. We didn't calculate whether the crystal would hold so much, or would hold it in this form, so a real film may instead have other defects, clusters or a second phase.", "our tests": "We compared about 680 of our results with about 3 defects for each 100 sites, in PBEsol, with the dilute limit by another method and program, which they needn't match exactly. In hosts with ample carriers, about 530 defects with no spin gave a median of 0.99 times that limit, with four fifths between 0.78 and 1.22 times, and all between 0.3 and 2.5. Another 70 weak scatterers, whose limit is under 5 µΩ·cm, gave 0.8 to 2.3 times, and 34 that were run with spin 0.2 to 1.9. In semimetals and other hosts with few carriers, 46 gave 0.1 to 3.3 times. That leaves out the cases that we call unresolved and ten whose guests lay in another place, and no larger amount was compared. The functionals share these errors, so their spread is no bound on them.", "lab check": "This method narrowly passed its lab check on crystals. r²SCAN (or PBEsol, for three with moments) was off by a factor of 1.32 on average, where our limit for passing is 1.35, against the measured residual resistivities of 21 crystals with 2 to 26% of vacancies or solutes. It gave 0.6 to 1.3 times the measured value, but 3.5 times for one nitride whose perfect crystal is unstable. It put in the right order all ten pairs that differ only in amount, and whose measured values differ by over 20%. None had interstitials or exchanged atoms, and none was of NiAl, TiN, Ru, Mo, Rh or Ir.", "doubts": ["Spin–orbit coupling, which these values lack, raised the resistivity of a lone defect of their sort by 18% in our other runs.", "Some of these results are doubtful; see the notes after them."], "results": {"r²SCAN": {"the residual resistivity, in µΩ·cm": 195, "the same from each cell alone, µΩ·cm": [186, 223, 175], "the same from η of 0.2 to 0.6 eV, µΩ·cm": 199, "the same for the perfect crystal, which should give zero, µΩ·cm": 1.2, "states at the Fermi level, per eV and atom": 0.2, "the perfect crystal's states there": 0.18}, "PBEsol": {"the residual resistivity, in µΩ·cm": 186, "the same from each cell alone, µΩ·cm": [182, 207, 169], "the same from η of 0.2 to 0.6 eV, µΩ·cm": 189, "the same for the perfect crystal, which should give zero, µΩ·cm": 1.9, "states at the Fermi level, per eV and atom": 0.22, "the perfect crystal's states there": 0.19}, "LDA": {"the residual resistivity, in µΩ·cm": 184, "the same from each cell alone, µΩ·cm": [181, 204, 168], "the same from η of 0.2 to 0.6 eV, µΩ·cm": 187, "the same for the perfect crystal, which should give zero, µΩ·cm": 2.2, "states at the Fermi level, per eV and atom": 0.23, "the perfect crystal's states there": 0.19}}, "the methods' range, as % of their mean": 6, "the resistivity over the number of defects for each 100 of all the sites, µΩ·cm": {"r²SCAN": 17, "PBEsol": 16, "LDA": 16}, "cells with as many guests that began elsewhere (each has its own random arrangements)": {"begun at the place that a learned potential chose": {"r²SCAN": {"their mean energy over these cells', eV for each guest": -0.05, "the residual resistivity, in µΩ·cm": 207}, "PBEsol": {"their mean energy over these cells', eV for each guest": -0.03, "the residual resistivity, in µΩ·cm": 194}, "LDA": {"their mean energy over these cells', eV for each guest": -0.03, "the residual resistivity, in µΩ·cm": 191}}}, "the relaxed cells, in PBEsol": {"density, g/cm³": 12.7, "the perfect crystal's density, g/cm³": 13.6, "swelling over the perfect crystal with as many sites, % by volume (unsure by 0.5 points or more)": 8.5, "a guest's mean number of host atoms within 1.25 times its distance from the second nearest": {"Al": 2.6, "Ir": 2.2}, "the largest principal strain of any cell against the perfect crystal, at equal volumes, % (unsure by up to 2 points)": 1.9, "rms move of the atoms from their sites, Å": 0.28, "shortest and typical distance from an atom of the first element to the nearest of the second, Å": {"N–N": [2.48, 2.85], "N–Al": [1.81, 1.86], "N–Ir": [1.95, 2.02], "Al–Al": [2.69, 2.89], "Al–Ir": [2.38, 2.5], "Ir–Ir": [2.62, 2.86]}}, "the first cell": {"vectors, Å": [[-0.041, -12.201, 6.122], [3.125, -6.202, -12.47], [15.274, 3.089, 3.036]], "atoms, Å": [["N", 12.26, -7.35, -4.58], ["N", 3.19, -9.27, 1.42], ["N", 9.23, -10.61, -3.89], ["N", 10.72, -9.37, 3.06], ["N", 15.4, -2.85, 4.55], ["N", 7.68, -2.22, -2.99], ["N", 7.57, -5.8, 2.58], ["N", 6.16, -10.24, -4.47], ["N", 10.92, -13.83, -3.23], ["N", 12.1, -4.84, -5.87], ["N", 7.6, -3.22, 2.66], ["N", 15.16, -7.77, -3.84], ["N", 15.44, -4.45, -0.6], ["N", 6.22, -4.73, -8.29], ["N", 15.25, -2.07, -1.98], ["N", 6.31, -12.29, 1.54], ["N", 6.1, -5.54, -10.73], ["N", 7.73, -9.01, -6.04], ["N", 12.25, -12.21, -4.81], ["N", 7.65, -0.27, 0.31], ["N", 2.71, -4.67, 0.39], ["N", 13.59, -14.44, -3.35], ["N", 11.87, -1.45, -3.06], ["N", 15.76, -10.69, 2.74], ["N", 6.11, -6.96, -4.75], ["Al", 4.42, -10.88, -7.87], ["Al", 4.49, -16.79, -4.74], ["Al", 4.62, -13.78, -4.71], ["Al", 4.58, -13.71, -1.66], ["Al", 4.38, -10.83, -4.82], ["Al", 4.55, -10.71, -1.78], ["Al", 4.54, -10.65, 1.41], ["Al", 4.42, -10.56, 4.71], ["Al", 4.44, -7.82, -7.76], ["Al", 4.45, -7.75, -4.78], ["Al", 4.56, -7.71, -1.72], ["Al", 4.37, -7.74, 1.4], ["Al", 4.47, -7.64, 4.7], ["Al", 4.44, -4.57, -7.8], ["Al", 4.64, -4.58, -4.68], ["Al", 4.46, -4.61, -1.58], ["Al", 4.26, -4.65, 1.48], ["Al", 7.5, -10.85, -7.96], ["Al", 4.61, -13.63, 1.45], ["Al", 4.4, -1.49, -1.56], ["Al", 4.32, -1.47, 1.58], ["Al", 7.64, -16.76, -4.66], ["Al", 7.67, -13.78, -4.79], ["Al", 7.7, -13.75, -1.61], ["Al", 7.85, -10.7, -5.09], ["Al", 7.79, -10.69, -1.64], ["Al", 7.46, -10.69, 1.51], ["Al", 7.53, -10.65, 4.65], ["Al", 7.65, -7.88, -7.63], ["Al", 7.78, -7.72, -4.61], ["Al", 7.64, -7.49, -1.41], ["Al", 7.46, -7.5, 1.51], ["Al", 7.47, -7.67, 4.49], ["Al", 10.84, -13.67, -5.12], ["Al", 7.97, -4.59, -7.67], ["Al", 7.7, -4.59, -4.68], ["Al", 7.64, -4.51, -1.55], ["Al", 7.57, -4.5, 1.21], ["Al", 7.68, -4.64, 4.1], ["Al", 7.62, -13.68, 1.41], ["Al", 7.59, -1.45, -1.27], ["Al", 7.52, -1.68, 1.52], ["Al", 10.82, -7.89, -8.27], ["Al", 7.5, 1.29, 1.51], ["Al", 10.63, -13.61, -1.37], ["Al", 10.84, -10.72, -4.95], ["Al", 10.65, -10.46, -1.4], ["Al", 10.66, -10.63, 1.57], ["Al", 10.77, -10.62, 4.49], ["Al", 10.51, -7.89, -4.79], ["Al", 10.78, -7.61, -1.46], ["Al", 10.9, -7.71, 1.46], ["Al", 10.78, -7.75, 4.39], ["Al", 13.68, -13.68, -5.05], ["Al", 10.79, -4.81, -7.74], ["Al", 10.67, -4.77, -4.66], ["Al", 10.81, -4.65, -1.56], ["Al", 10.9, -4.63, 1.37], ["Al", 10.88, -4.63, 4.31], ["Al", 10.74, -1.41, -4.6], ["Al", 10.73, -1.49, -1.58], ["Al", 10.93, -1.44, 1.37], ["Al", 14.03, -7.82, -8.08], ["Al", 10.74, 1.66, 1.51], ["Al", 13.62, -13.67, -1.64], ["Al", 13.68, -10.85, -4.9], ["Al", 13.75, -10.79, -1.62], ["Al", 14.06, -10.6, 1.46], ["Al", 13.89, -10.49, 4.6], ["Al", 13.9, -7.97, -5.17], ["Al", 13.84, -7.8, -1.77], ["Al", 13.95, -7.57, 1.39], ["Al", 13.88, -7.42, 4.57], ["Al", 13.73, -7.57, 7.61], ["Al", 13.75, -4.67, -8.01], ["Al", 13.74, -4.73, -4.92], ["Al", 13.85, -4.62, -1.65], ["Al", 13.84, -4.6, 1.31], ["Al", 13.88, -4.52, 4.44], ["Al", 16.73, -10.9, -4.77], ["Al", 13.73, -1.53, -4.82], ["Al", 13.49, -1.46, -1.69], ["Al", 13.8, -1.3, 1.47], ["Al", 13.83, -1.55, 4.49], ["Al", 13.82, 1.66, 1.47], ["Al", 16.85, -4.59, -7.91], ["Al", 16.81, -13.84, -1.71], ["Al", 16.78, -10.84, -1.71], ["Al", 16.93, -10.7, 1.31], ["Al", 1.58, -13.66, 1.41], ["Al", 16.74, -7.69, -4.88], ["Al", 16.76, -7.76, -1.86], ["Al", 1.55, -10.82, -1.79], ["Al", 1.65, -10.49, 1.53], ["Al", 1.39, -10.62, 4.65], ["Al", 16.77, -4.63, -4.93], ["Al", 16.84, -4.52, -1.87], ["Al", 1.42, -7.71, -2.0], ["Al", 1.43, -7.53, 1.5], ["Al", 4.54, -13.84, -7.66], ["Al", 16.85, -1.58, -4.86], ["Al", 1.77, -4.57, -4.67], ["Al", 1.59, -4.43, -1.48], ["Al", 1.37, -4.53, 1.66], ["Al", 1.47, -1.39, -1.63], ["Al", 4.55, -7.67, -10.86], ["Ir", 18.23, -9.37, -5.96], ["Ir", 3.08, -18.35, -6.28], ["Ir", 3.08, -15.36, -6.22], ["Ir", 3.07, -15.31, -3.21], ["Ir", 2.96, -12.41, -6.19], ["Ir", 3.05, -12.31, -3.24], ["Ir", 3.15, -12.17, -0.15], ["Ir", 2.99, -12.14, 2.98], ["Ir", 2.95, -9.24, -9.38], ["Ir", 2.93, -9.28, -6.35], ["Ir", 3.01, -9.27, -3.38], ["Ir", 2.94, -9.23, -0.59], ["Ir", 2.89, -9.1, 3.42], ["Ir", 3.08, -6.18, -9.32], ["Ir", 3.09, -6.14, -6.32], ["Ir", 3.09, -6.1, -3.24], ["Ir", 2.91, -6.51, -0.39], ["Ir", 2.8, -6.24, 3.22], ["Ir", 3.15, -3.12, -6.23], ["Ir", 3.0, -3.03, -3.15], ["Ir", 2.87, -2.71, -0.08], ["Ir", 2.9, 0.12, -0.21], ["Ir", 6.1, -15.28, -6.22], ["Ir", 6.13, -15.04, -3.1], ["Ir", 6.12, -12.35, -6.3], ["Ir", 6.15, -12.18, -3.32], ["Ir", 6.11, -12.13, -0.46], ["Ir", 5.86, -12.09, 3.46], ["Ir", 5.91, -9.34, -9.33], ["Ir", 5.78, -9.5, -6.46], ["Ir", 6.23, -9.12, -2.81], ["Ir", 6.09, -9.13, -0.03], ["Ir", 5.88, -9.16, 3.11], ["Ir", 6.05, -9.15, 6.21], ["Ir", 6.09, -6.6, -9.05], ["Ir", 6.15, -5.83, -6.4], ["Ir", 6.12, -6.07, -2.89], ["Ir", 5.88, -6.09, -0.02], ["Ir", 5.59, -6.21, 2.95], ["Ir", 6.16, -2.91, -6.13], ["Ir", 5.82, -3.06, -3.04], ["Ir", 5.83, -3.02, -0.05], ["Ir", 5.57, -3.07, 2.99], ["Ir", 5.65, 0.02, 0.09], ["Ir", 9.13, -15.43, -3.19], ["Ir", 9.24, -12.29, -6.58], ["Ir", 9.15, -12.53, -3.24], ["Ir", 9.15, -12.1, 0.03], ["Ir", 9.07, -12.09, 3.1], ["Ir", 9.65, -9.38, -6.73], ["Ir", 9.2, -8.87, -2.84], ["Ir", 9.13, -9.09, 0.12], ["Ir", 8.73, -9.09, 2.98], ["Ir", 9.1, -9.17, 6.04], ["Ir", 9.07, -6.34, -9.34], ["Ir", 9.32, -6.34, -6.38], ["Ir", 9.17, -6.06, -3.09], ["Ir", 9.28, -6.1, -0.05], ["Ir", 9.55, -6.23, 2.81], ["Ir", 9.25, -3.01, -6.12], ["Ir", 9.46, -3.15, -3.11], ["Ir", 9.36, -3.07, -0.13], ["Ir", 9.64, -3.01, 2.77], ["Ir", 9.58, 0.08, -0.12], ["Ir", 11.92, -15.68, -3.31], ["Ir", 9.17, -6.14, 5.55], ["Ir", 11.94, -11.95, -2.78], ["Ir", 12.24, -12.06, 0.07], ["Ir", 12.54, -11.77, 2.97], ["Ir", 12.43, -9.48, -6.8], ["Ir", 12.2, -9.18, -3.12], ["Ir", 12.37, -9.13, 0.0], ["Ir", 12.73, -8.96, 2.98], ["Ir", 12.25, -9.04, 6.07], ["Ir", 12.45, -6.3, -9.58], ["Ir", 12.29, -6.66, -6.73], ["Ir", 12.3, -6.21, -2.91], ["Ir", 12.39, -6.12, -0.05], ["Ir", 12.43, -6.08, 2.94], ["Ir", 12.18, -6.11, 6.01], ["Ir", 12.18, -2.85, -6.25], ["Ir", 12.38, -3.39, -3.17], ["Ir", 12.37, -3.02, -0.1], ["Ir", 12.44, -3.02, 2.85], ["Ir", 12.39, 0.18, -0.11], ["Ir", 12.3, 0.07, 2.96], ["Ir", 15.47, -15.3, -3.35], ["Ir", 15.39, -12.42, -3.26], ["Ir", 15.3, -12.3, -0.19], ["Ir", 15.33, -0.36, -3.15], ["Ir", 15.4, -9.41, -6.52], ["Ir", 15.19, -9.66, -3.23], ["Ir", 15.34, -9.29, -0.24], ["Ir", 15.47, -8.72, 3.1], ["Ir", 15.29, -8.97, 6.07], ["Ir", 15.28, -6.17, -6.54], ["Ir", 15.26, -5.89, -3.28], ["Ir", 15.33, -6.47, -0.31], ["Ir", 15.38, -5.95, 2.91], ["Ir", 15.25, -6.0, 6.18], ["Ir", 15.22, -3.13, -6.5], ["Ir", 15.27, -3.13, -3.66], ["Ir", 15.31, -2.52, 0.02], ["Ir", 15.3, -3.14, 2.57], ["Ir", 15.34, 0.24, -0.05], ["Ir", 15.26, 0.17, 3.02]]}, "notes_on_the_results": {"doubts": ["A relaxation stopped early, with forces of up to 0.44 eV/Å and pressures of up to 0.1 GPa."]}, "run_times": ["relaxations with the learned potential PET-MAD, and not DFT, 5 runs (55 to 237 atoms): 25 to 238 s each on 4 vCPUs (AMD EPYC).", "PBEsol relaxation, in VASP, 10 runs (212 to 237 atoms): 1,059 to 9,996 s each on 32 vCPUs (AMD EPYC, Intel Xeon).", "r²SCAN single point with optical matrix elements, in VASP, 6 runs (212 to 237 atoms): 1,613 to 3,739 s each on 32 vCPUs (AMD EPYC, Intel Xeon).", "PBEsol single point with optical matrix elements, in VASP, 6 runs (212 to 237 atoms): 1,336 to 2,697 s each on 32 vCPUs (AMD EPYC, Intel Xeon).", "LDA single point with optical matrix elements, in VASP, 6 runs (212 to 237 atoms): 1,101 to 3,468 s each on 32 vCPUs (AMD EPYC, Intel Xeon)."]}